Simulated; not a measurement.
{"formula": "Hf2ZrS6", "space_group": "C2/m", "property": "phonon spectrum", "method": {"name": "harmonic phonons by finite displacements in r²SCAN+rVV10", "program": "The DFT code for the forces and phonopy 4.13 for the interpolation, with our own scripts for the force constants and sums", "known_error": "In our tests of r²SCAN on insulators without moments, the highest optical frequency at Γ, without any longitudinal shift, was typically 1.3% from the measured one (91 crystals) and the entropy at 298 K 1.2% (62), with nine in ten within about 6 and 4%, but one soft polar mode was 30% too low."}, "notes": ["The force constants are from frozen waves at 6 distinct wavevectors, on a superlattice that is at least 7 Å across.", "The LO–TO splitting is from Born charges and ε∞ found by perturbation theory with r²SCAN.", "The optical frequencies at Γ are without the shift of the longitudinal modes.", "The sums over the modes are given whether or not the crystal survives to each temperature, and leave out anharmonicity and thermal expansion.", "An instability between the calculated wavevectors could be missed, as could a weak one to a uniform strain.", "The Debye temperature is that of a Debye spectrum with the same mean frequency, and can lie far from the usual one, which rests on the sound waves.", "The dispersion's lines are in the reciprocal axes of the conventional cell, and run from Γ up to the wave that doubles the primitive cell. A point with * is interpolated, which is least sure for the lowest branches, and can make a real mode imaginary. At ζ = 0 the longitudinal modes have their shift for that direction. On a superlattice under 10 Å across, a low mode with * can be off by half or more, as one was in our test of HfVGe.", "Wavevectors q are in the reciprocal axes of the conventional cell.", "The values leave out spin–orbit coupling.", "The remaining notes are on the crystal's structure and ground state.", "The gap in r²SCAN+rVV10 is typically 20 to 30% too narrow, by our tests."], "caution": "Some of these results are doubtful; see the notes after them.", "structure": {"cell": {"a": 15.978, "b": 3.648, "c": 7.338, "beta": 103.73}, "sites": [["Hf", "4i", 0.3328, 0, 0.6663], ["Zr", "2a", 0, 0, 0], ["S", "4i", 0.1654, 0, 0.0913], ["S", "4i", 0.1691, 0, 0.5766], ["S", "4i", 0.4965, 0, 0.7533]], "relaxed_in": "r²SCAN+rVV10", "starting_structure": "a calculated one from the Alexandria database"}, "values": {"has_imaginary_modes": false, "highest_frequency_cm-1": 345, "optical_frequencies_at_gamma_cm-1": [55, 60, 74, 89, 133, 149, 158, 167, 200, 205, 249, 252, 252, 256, 260, 261, 290, 297, 306, 311, 317, 326, 331, 337], "highest_longitudinal_frequency_at_gamma_cm-1": 344, "frequencies_at_zone_boundary_cm-1": {"q = (1, 0, 1/2)": [16, 16, 44, 51, 58, 74, 88, 136, 153, 162, 171, 198, 203, 250, 253, 254, 258, 259, 259, 287, 290, 313, 320, 323, 327, 338, 345], "q = (1, 0, 0)": [32, 35, 49, 56, 57, 80, 92, 94, 166, 178, 180, 212, 247, 254, 255, 256, 260, 262, 277, 293, 304, 312, 320, 321, 325, 331, 336], "q = (0, 0, 1/2)": [34, 38, 48, 55, 59, 82, 92, 94, 166, 178, 179, 210, 249, 255, 255, 256, 262, 264, 281, 287, 292, 309, 318, 321, 323, 334, 343], "q = (1/2, 1/2, 0)": [54, 54, 59, 86, 101, 118, 146, 160, 188, 212, 235, 236, 246, 249, 252, 257, 258, 264, 277, 288, 292, 307, 311, 321, 326, 333, 336], "q = (1/2, 1/2, 1/2)": [54, 55, 61, 86, 102, 119, 144, 159, 186, 210, 237, 237, 245, 250, 250, 255, 256, 266, 285, 292, 296, 303, 306, 315, 326, 331, 334]}, "dispersion_cm-1": {"(ζ, 0, 0)": {"ζ = 0": [0, 0, 0, 55, 61, 74, 89, 133, 157, 158, 200, 205, 249, 252, 252, 255, 260, 261, 283, 290, 297, 306, 315, 326, 331, 332, 339], "ζ = 1/2*": [17, 29, 42, 46, 60, 68, 90, 119, 163, 164, 192, 209, 248, 249, 253, 259, 260, 263, 281, 286, 306, 307, 317, 324, 328, 332, 338], "ζ = 1": [32, 35, 49, 56, 57, 80, 92, 94, 166, 178, 180, 212, 247, 254, 255, 256, 260, 262, 277, 293, 304, 312, 320, 321, 325, 331, 336]}, "(0, ζ, 0)": {"ζ = 0": [0, 0, 0, 55, 60, 74, 89, 133, 149, 167, 200, 205, 249, 252, 252, 256, 260, 261, 290, 297, 306, 311, 317, 326, 326, 331, 337], "ζ = 1/2*": [54, 54, 59, 91, 94, 119, 146, 160, 188, 221, 222, 239, 246, 249, 251, 256, 261, 263, 280, 281, 298, 306, 311, 320, 326, 334, 334], "ζ = 1": [32, 35, 49, 56, 57, 80, 92, 94, 166, 178, 180, 212, 247, 254, 255, 256, 260, 262, 277, 293, 304, 312, 320, 321, 325, 331, 336]}, "(0, 0, ζ)": {"ζ = 0": [0, 0, 0, 55, 61, 74, 89, 133, 157, 158, 200, 205, 249, 252, 252, 256, 260, 261, 273, 290, 297, 306, 311, 326, 330, 331, 344], "ζ = 1/4*": [19, 28, 45, 49, 60, 68, 91, 120, 162, 164, 192, 208, 249, 253, 254, 259, 259, 260, 277, 287, 297, 308, 314, 321, 328, 334, 343], "ζ = 1/2": [34, 38, 48, 55, 59, 82, 92, 94, 166, 178, 179, 210, 249, 255, 255, 256, 262, 264, 281, 287, 292, 309, 318, 321, 323, 334, 343]}}, "density_of_states": {"bin_width_cm-1": 20, "percent_of_modes": [0, 1, 9, 5, 5, 3, 3, 3, 4, 3, 4, 7, 13, 8, 8, 14, 10, 0]}, "mean_frequency_cm-1": 215, "mean_frequency_by_element_cm-1": {"Hf": 110, "Zr": 156, "S": 260}, "debye_temperature_of_the_mean_frequency_K": 412, "widest_gap_cm-1": 0, "zero_point_energy_meV_per_atom": 40.0, "vibrational_free_energy_meV_per_atom": {"50 K": 39, "100 K": 36, "200 K": 20, "298 K": -5, "600 K": -125, "1000 K": -343}, "vibrational_entropy_J_per_K_mol_atoms": {"50 K": 3.4, "100 K": 9.3, "200 K": 20.7, "298 K": 29.2, "600 K": 45.7, "1000 K": 58.3}, "isochoric_heat_capacity_J_per_K_mol_atoms": {"50 K": 5.4, "100 K": 12.3, "200 K": 20.0, "298 K": 22.5, "600 K": 24.3, "1000 K": 24.7}, "isochoric_specific_heat_at_298_K_J_per_g_K": 0.316, "mean_on_site_force_constant_N_per_m": {"Hf": 186, "Zr": 177, "S": 135}, "rms_displacement_along_one_axis_at_298_K_Å": {"Hf": 0.101, "Zr": 0.109, "S": 0.097}, "rms_displacement_along_one_axis_at_0_K_Å": {"Hf": 0.035, "Zr": 0.042, "S": 0.049}, "rms_displacement_by_axis_at_298_K_Å": {"Hf": {"a": 0.115, "b": 0.078, "c": 0.117}, "Zr": {"a": 0.127, "b": 0.079, "c": 0.128}, "S": {"a": 0.103, "b": 0.085, "c": 0.104}}}, "ground_state": {"method": "r²SCAN+rVV10", "program": "dft", "energy_above_hull_meV_per_atom": 8, "magnetic_order": "none"}, "notes_on_the_results": {"notes": ["The zone's boundary is listed only where a wave doubles the cell. The softest mode there has 57% of its kinetic energy on Hf, 28% on S and 14% on Zr.", "The spectrum has no gap wider than 6 cm⁻¹.", "The displacements are rough, since they rest on long waves that slide layers, chains or molecules past one another.", "The remaining notes are on the crystal's structure and ground state.", "Another structure of this formula, one from our own calculations in space group P-31m, lies 7 meV per atom below the crystal."]}, "run_times": {"this_property": ["r²SCAN+rVV10 single point (9 atoms, 120 k-points): 18 s on 4 vCPUs (AMD EPYC).", "r²SCAN+rVV10 single point, 80 runs: from 8 s (9 atoms, 120 k-points) to 23 s (18 atoms, 60 k-points) on 16 vCPUs (AMD EPYC), summing to 20 min.", "r²SCAN DFPT permittivity and Born charges with their ground state (9 atoms, 120 k-points, further k-points of its own for the field's response): 34 s on 16 vCPUs (AMD EPYC).", "phonopy, phonon spectrum and thermal properties from given force constants (9 atoms): 3 s on 4 vCPUs (AMD EPYC).", "phonopy, phonon density of states from given force constants (9 atoms): 2 s on 4 vCPUs (AMD EPYC).", "phonopy, phonon dispersion from given force constants (9 atoms): 2 s on 4 vCPUs (AMD EPYC).", "Together these used 5.6 vCPU-hours."]}}